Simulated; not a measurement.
{"series": "on bare Co(0001): AlL₃ dissociates at its bond to L", "what_changes": "the ligand L", "about": "These values are gathered from the members' own records, and the series may have further members that aren't given here. A pair of members is compared in the methods that have both. The methods disagree on it if two put it in opposite orders, each by more than any stated margin, and it's otherwise too close to tell if one is within that margin. Signs are counted likewise. A percentage is null where the mean size is within the margin. Agreement between methods doesn't show that they're right.", "quantities": [{"quantity": "the reaction energy, in eV", "methods_and_checks": ["Plane-wave PAW DFT on slabs in the DFT code, with no zero-point terms. A learned potential proposed the structures, r²SCAN+rVV10 converged them, and any other method is a single point on those. This sort of step missed our check against measurements. Against 10 barriers from the gas to the dissociation of H₂, CH₄ and NH₃ on elemental metals, derived from experiments, r²SCAN+rVV10 was off by 0.34 eV on average (55% of their mean size), and too low in 9. Of 24 differences over 0.3 eV between those cases, r²SCAN+rVV10 had the right sign in 24, and was off by 0.26 eV (35%) on average. Most of the references are for a rigid face, where ours relaxes. That of H₂ on Ru is on the way in from the gas, where ours is a later saddle. No precursor was checked. The methods' agreement is therefore also counted without them."], "members": [{"member": "Cl (monomer)", "note": "Its own record lists a doubt. Its barrier is out of a deeper well, in which a bond has already changed.", "r²SCAN+rVV10": -2.28, "rev-vdW-DF2": -1.92, "RPBE": -0.65}, {"member": "Me (monomer)", "note": "Its own record lists a doubt.", "r²SCAN+rVV10": -1.94, "rev-vdW-DF2": -1.66, "RPBE": -0.42}], "agreement": {"margin": 0.03, "rev-vdW-DF2 against r²SCAN+rVV10": {"on_each_member's_sign": {"agree": 2, "disagree": 0}, "on_each_pair's_order": {"agree": 1, "disagree": 0}, "mean_difference": 0.32, "mean_absolute_difference_as_percent_of_the_mean_size": 15.2, "mean_absolute_difference_in_changes_between_members_as_percent_of_their_mean_size": 23.5}, "RPBE against r²SCAN+rVV10": {"on_each_member's_sign": {"agree": 2, "disagree": 0}, "on_each_pair's_order": {"agree": 1, "disagree": 0}, "mean_difference": 1.57, "mean_absolute_difference_as_percent_of_the_mean_size": 74.6, "mean_absolute_difference_in_changes_between_members_as_percent_of_their_mean_size": 32.4}}}]}